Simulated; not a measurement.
{"material": "amorphous Ta₀.₉Al₀.₁O₂.₄ on 4H-SiC", "family": "amorphous insulators on GaN and silicon carbide", "design": {"channel": "4H-SiC", "host": "Ta", "guest": "Al", "share": 0.1, "nitrogen": 0}, "what": "one periodic stack of amorphous Ta₀.₉Al₀.₁O₂.₄ and 4H-SiC(0001), with two interfaces", "formula": "Al3Ta25C120H24O79Si120", "method": "Quenched from the melt with the learned potential PET-MAD, and partly relaxed in r²SCAN with the channel's inner planes held. The barriers use this stack's line-up, HSE06 edges for the channel, and dielectric-dependent PBE0 edges for the vibrating glass. The channel is two mirrored halves, whose backs are capped with hydrogen and face each other across a gap.", "check_against_measurements": {"summary": "Barriers for holes were compared with 18 photoemission values from three groups, mostly of simple oxides on GaN. A change of insulator within one group's values was 0.63 eV off, against 1.03 eV for predicting no change, but among the metal oxides alone it was hardly better than predicting no change. Barriers for electrons failed the same check (1.6 eV off, no better than no change), and oxynitrides, the interface's own dipole and the other properties are unchecked.", "properties": {"barrier for holes": {"bar": "missed, with an error in a change of 0.63 eV, where 0.5 was allowed and predicting no change gives 1.03", "least_change_taken_as_resolved": "0.65 eV"}}, "failed": {"barrier for electrons": "an error in a change of 1.63 eV, against a bar of 0.50 and 1.60 for predicting no change"}}, "caveats": ["The hybrid's gaps of these glasses can miss those of real films by about 2 eV either way. Silica's is 9.9 eV against a measured 8.9 (Afanas'ev and Stesmans, 2000), and MgO's barriers on GaN are 2.3 eV for holes and 0.1 for electrons, against a measured 1.2 and 2.8 (Supardan and colleagues, 2019)."], "caution": "Some of these results are doubtful; see the notes after them.", "quench_ps": 13.8, "barriers_ev": {"electrons": 0.088, "holes": 2.524}, "r2scan_gap_at_one_k_point_ev": 2.046, "largest_force_left_ev_angstrom": 0.162, "structure_from_learned_potential": {"lattice_angstrom": [[9.228, 5.328, 0.0], [-9.228, 5.328, 0.0], [0.0, 0.0, 46.056]], "sites_fractional": [["Si", 0.003, 0.502, 0.5966], ["Si", 0.1656, 0.8355, 0.5939], ["Si", 0.9952, 0.9956, 0.5938], ["Si", 0.1709, 0.3328, 0.5961], ["Si", 0.3346, 0.6704, 0.5933], ["Si", 0.335, 0.1666, 0.5936], ["Si", 0.5005, 0.5009, 0.5949], ["Si", 0.6613, 0.8363, 0.5968], ["Si", 0.4941, 0.997, 0.5947], ["Si", 0.6668, 0.3391, 0.5953], ["Si", 0.8383, 0.6701, 0.5945], ["Si", 0.8333, 0.1663, 0.5936], ["C", 0.1652, 0.6666, 0.5815], ["C", 0.3325, 0.0003, 0.5799], ["C", 0.1652, 0.1651, 0.5818], ["C", 0.3341, 0.5006, 0.5816], ["C", 0.5003, 0.8356, 0.5802], ["C", 0.5001, 0.3357, 0.5807], ["C", 0.6678, 0.6698, 0.5829], ["C", 0.8294, 0.9985, 0.581], ["C", 0.6647, 0.1683, 0.5826], ["C", 0.8369, 0.5017, 0.5817], ["C", 0.9996, 0.8333, 0.5799], ["C", 0.0032, 0.3352, 0.5827], ["Si", 0.1658, 0.6664, 0.5404], ["Si", 0.3332, 0.9999, 0.5398], ["Si", 0.1663, 0.1664, 0.5405], ["Si", 0.3335, 0.4997, 0.5405], ["Si", 0.5005, 0.834, 0.54], ["Si", 0.5001, 0.3339, 0.5401], ["Si", 0.6668, 0.6676, 0.541], ["Si", 0.832, 0.9991, 0.5403], ["Si", 0.6658, 0.1668, 0.5408], ["Si", 0.8344, 0.5004, 0.5406], ["Si", 0.9999, 0.8332, 0.5398], ["Si", 0.0011, 0.3342, 0.5409], ["C", 0.1667, 0.5, 0.5268], ["C", 0.3333, 0.8333, 0.5268], ["C", 0.1667, 1.0, 0.5268], ["C", 0.3333, 0.3333, 0.5268], ["C", 0.5, 0.6667, 0.5268], ["C", 0.5, 0.1667, 0.5268], ["C", 0.6667, 0.5, 0.5268], ["C", 0.8333, 0.8333, 0.5268], ["C", 0.6667, 1.0, 0.5268], ["C", 0.8333, 0.3333, 0.5268], ["C", 0.0, 0.6667, 0.5268], ["C", 0.0, 0.1667, 0.5268], ["Si", 0.1667, 0.5, 0.4857], ["Si", 0.3333, 0.8333, 0.4857], ["Si", 0.1667, 1.0, 0.4857], ["Si", 0.3333, 0.3333, 0.4857], ["Si", 0.5, 0.6667, 0.4857], ["Si", 0.5, 0.1667, 0.4857], ["Si", 0.6667, 0.5, 0.4857], ["Si", 0.8333, 0.8333, 0.4857], ["Si", 0.6667, 1.0, 0.4857], ["Si", 0.8333, 0.3333, 0.4857], ["Si", 0.0, 0.6667, 0.4857], ["Si", 0.0, 0.1667, 0.4857], ["C", 0.1667, 0.6667, 0.472], ["C", 0.3333, 0.0, 0.472], ["C", 0.1667, 0.1667, 0.472], ["C", 0.3333, 0.5, 0.472], ["C", 0.5, 0.8333, 0.472], ["C", 0.5, 0.3333, 0.472], ["C", 0.6667, 0.6667, 0.472], ["C", 0.8333, 0.0, 0.472], ["C", 0.6667, 0.1667, 0.472], ["C", 0.8333, 0.5, 0.472], ["C", 0.0, 0.8333, 0.472], ["C", 0.0, 0.3333, 0.472], ["Si", 0.1667, 0.6667, 0.431], ["Si", 0.3333, 0.0, 0.431], ["Si", 0.1667, 0.1667, 0.431], ["Si", 0.3333, 0.5, 0.431], ["Si", 0.5, 0.8333, 0.431], ["Si", 0.5, 0.3333, 0.431], ["Si", 0.6667, 0.6667, 0.431], ["Si", 0.8333, 0.0, 0.431], ["Si", 0.6667, 0.1667, 0.431], ["Si", 0.8333, 0.5, 0.431], ["Si", 0.0, 0.8333, 0.431], ["Si", 0.0, 0.3333, 0.431], ["C", 1.0, 0.5, 0.4175], ["C", 0.1667, 0.8333, 0.4175], ["C", 0.0, 0.0, 0.4175], ["C", 0.1667, 0.3333, 0.4175], ["C", 0.3333, 0.6667, 0.4175], ["C", 0.3333, 0.1667, 0.4175], ["C", 0.5, 0.5, 0.4175], ["C", 0.6667, 0.8333, 0.4175], ["C", 0.5, 1.0, 0.4175], ["C", 0.6667, 0.3333, 0.4175], ["C", 0.8333, 0.6667, 0.4175], ["C", 0.8333, 0.1667, 0.4175], ["Si", 1.0, 0.5, 0.3763], ["Si", 0.1667, 0.8333, 0.3763], ["Si", 0.0, 0.0, 0.3763], ["Si", 0.1667, 0.3333, 0.3763], ["Si", 0.3333, 0.6667, 0.3763], ["Si", 0.3333, 0.1667, 0.3763], ["Si", 0.5, 0.5, 0.3763], ["Si", 0.6667, 0.8333, 0.3763], ["Si", 0.5, 1.0, 0.3763], ["Si", 0.6667, 0.3333, 0.3763], ["Si", 0.8333, 0.6667, 0.3763], ["Si", 0.8333, 0.1667, 0.3763], ["C", 0.1667, 0.6667, 0.3627], ["C", 0.3333, 0.0, 0.3627], ["C", 0.1667, 0.1667, 0.3627], ["C", 0.3333, 0.5, 0.3627], ["C", 0.5, 0.8333, 0.3627], ["C", 0.5, 0.3333, 0.3627], ["C", 0.6667, 0.6667, 0.3627], ["C", 0.8333, 0.0, 0.3627], ["C", 0.6667, 0.1667, 0.3627], ["C", 0.8333, 0.5, 0.3627], ["C", 0.0, 0.8333, 0.3627], ["C", 0.0, 0.3333, 0.3627], ["H", 0.1667, 0.6667, 0.3394], ["H", 0.3333, 0.0, 0.3394], ["H", 0.1667, 0.1667, 0.3394], ["H", 0.3333, 0.5, 0.3394], ["H", 0.5, 0.8333, 0.3394], ["H", 0.5, 0.3333, 0.3394], ["H", 0.6667, 0.6667, 0.3394], ["H", 0.8333, 0.0, 0.3394], ["H", 0.6667, 0.1667, 0.3394], ["H", 0.8333, 0.5, 0.3394], ["H", 0.0, 0.8333, 0.3394], ["H", 0.0, 0.3333, 0.3394], ["Si", 0.002, 0.5036, 0.002], ["Si", 0.1661, 0.8406, 0.9967], ["Si", 0.0039, 0.0035, 0.9974], ["Si", 0.162, 0.3372, 0.9985], ["Si", 0.332, 0.6711, 0.0013], ["Si", 0.3314, 0.1686, 0.9996], ["Si", 0.498, 0.5014, 0.0007], ["Si", 0.6677, 0.8367, 0.9994], ["Si", 0.5006, 0.0084, 0.9996], ["Si", 0.6698, 0.3338, 0.003], ["Si", 0.8311, 0.6624, 0.9972], ["Si", 0.836, 0.1741, 0.9993], ["C", 0.1683, 0.6746, 0.0131], ["C", 0.3319, 0.003, 0.0134], ["C", 0.167, 0.1716, 0.0128], ["C", 0.3318, 0.5025, 0.0134], ["C", 0.5014, 0.8385, 0.0128], ["C", 0.4994, 0.3351, 0.0133], ["C", 0.6668, 0.6685, 0.0126], ["C", 0.8349, 0.0034, 0.0114], ["C", 0.6682, 0.1672, 0.0148], ["C", 0.834, 0.5026, 0.0146], ["C", 0.9968, 0.8325, 0.0117], ["C", 0.0, 0.3359, 0.0149], ["Si", 0.1671, 0.6689, 0.0544], ["Si", 0.3324, 0.0001, 0.0542], ["Si", 0.1665, 0.1673, 0.0539], ["Si", 0.3325, 0.4999, 0.0546], ["Si", 0.5005, 0.8346, 0.0544], ["Si", 0.4992, 0.3333, 0.0547], ["Si", 0.6674, 0.6674, 0.0542], ["Si", 0.834, 0.0006, 0.0537], ["Si", 0.6672, 0.1664, 0.0551], ["Si", 0.8338, 0.501, 0.055], ["Si", 0.9994, 0.833, 0.0533], ["Si", 0.9999, 0.3332, 0.055], ["C", 0.1667, 0.5, 0.0682], ["C", 0.3333, 0.8333, 0.0682], ["C", 0.1667, 1.0, 0.0682], ["C", 0.3333, 0.3333, 0.0682], ["C", 0.5, 0.6667, 0.0682], ["C", 0.5, 0.1667, 0.0682], ["C", 0.6667, 0.5, 0.0682], ["C", 0.8333, 0.8333, 0.0682], ["C", 0.6667, 1.0, 0.0682], ["C", 0.8333, 0.3333, 0.0682], ["C", 0.0, 0.6667, 0.0682], ["C", 0.0, 0.1667, 0.0682], ["Si", 0.1667, 0.5, 0.1093], ["Si", 0.3333, 0.8333, 0.1093], ["Si", 0.1667, 1.0, 0.1093], ["Si", 0.3333, 0.3333, 0.1093], ["Si", 0.5, 0.6667, 0.1093], ["Si", 0.5, 0.1667, 0.1093], ["Si", 0.6667, 0.5, 0.1093], ["Si", 0.8333, 0.8333, 0.1093], ["Si", 0.6667, 1.0, 0.1093], ["Si", 0.8333, 0.3333, 0.1093], ["Si", 0.0, 0.6667, 0.1093], ["Si", 0.0, 0.1667, 0.1093], ["C", 0.1667, 0.6667, 0.123], ["C", 0.3333, 0.0, 0.123], ["C", 0.1667, 0.1667, 0.123], ["C", 0.3333, 0.5, 0.123], ["C", 0.5, 0.8333, 0.123], ["C", 0.5, 0.3333, 0.123], ["C", 0.6667, 0.6667, 0.123], ["C", 0.8333, 0.0, 0.123], ["C", 0.6667, 0.1667, 0.123], ["C", 0.8333, 0.5, 0.123], ["C", 0.0, 0.8333, 0.123], ["C", 0.0, 0.3333, 0.123], ["Si", 0.1667, 0.6667, 0.164], ["Si", 0.3333, 0.0, 0.164], ["Si", 0.1667, 0.1667, 0.164], ["Si", 0.3333, 0.5, 0.164], ["Si", 0.5, 0.8333, 0.164], ["Si", 0.5, 0.3333, 0.164], ["Si", 0.6667, 0.6667, 0.164], ["Si", 0.8333, 0.0, 0.164], ["Si", 0.6667, 0.1667, 0.164], ["Si", 0.8333, 0.5, 0.164], ["Si", 0.0, 0.8333, 0.164], ["Si", 0.0, 0.3333, 0.164], ["C", 1.0, 0.5, 0.1776], ["C", 0.1667, 0.8333, 0.1776], ["C", 0.0, 0.0, 0.1776], ["C", 0.1667, 0.3333, 0.1776], ["C", 0.3333, 0.6667, 0.1776], ["C", 0.3333, 0.1667, 0.1776], ["C", 0.5, 0.5, 0.1776], ["C", 0.6667, 0.8333, 0.1776], ["C", 0.5, 1.0, 0.1776], ["C", 0.6667, 0.3333, 0.1776], ["C", 0.8333, 0.6667, 0.1776], ["C", 0.8333, 0.1667, 0.1776], ["Si", 1.0, 0.5, 0.2187], ["Si", 0.1667, 0.8333, 0.2187], ["Si", 0.0, 0.0, 0.2187], ["Si", 0.1667, 0.3333, 0.2187], ["Si", 0.3333, 0.6667, 0.2187], ["Si", 0.3333, 0.1667, 0.2187], ["Si", 0.5, 0.5, 0.2187], ["Si", 0.6667, 0.8333, 0.2187], ["Si", 0.5, 1.0, 0.2187], ["Si", 0.6667, 0.3333, 0.2187], ["Si", 0.8333, 0.6667, 0.2187], ["Si", 0.8333, 0.1667, 0.2187], ["C", 0.1667, 0.6667, 0.2324], ["C", 0.3333, 0.0, 0.2324], ["C", 0.1667, 0.1667, 0.2324], ["C", 0.3333, 0.5, 0.2324], ["C", 0.5, 0.8333, 0.2324], ["C", 0.5, 0.3333, 0.2324], ["C", 0.6667, 0.6667, 0.2324], ["C", 0.8333, 0.0, 0.2324], ["C", 0.6667, 0.1667, 0.2324], ["C", 0.8333, 0.5, 0.2324], ["C", 0.0, 0.8333, 0.2324], ["C", 0.0, 0.3333, 0.2324], ["H", 0.1667, 0.6667, 0.2556], ["H", 0.3333, 0.0, 0.2556], ["H", 0.1667, 0.1667, 0.2556], ["H", 0.3333, 0.5, 0.2556], ["H", 0.5, 0.8333, 0.2556], ["H", 0.5, 0.3333, 0.2556], ["H", 0.6667, 0.6667, 0.2556], ["H", 0.8333, 0.0, 0.2556], ["H", 0.6667, 0.1667, 0.2556], ["H", 0.8333, 0.5, 0.2556], ["H", 0.0, 0.8333, 0.2556], ["H", 0.0, 0.3333, 0.2556], ["O", 0.9616, 0.2131, 0.9083], ["O", 0.1707, 0.862, 0.9616], ["O", 0.1591, 0.5011, 0.9152], ["O", 0.8686, 0.4199, 0.9212], ["Ta", 0.3318, 0.3978, 0.6639], ["Al", 0.9911, 0.8242, 0.7883], ["O", 0.6499, 0.82, 0.9625], ["Ta", 0.9488, 0.3095, 0.7912], ["Ta", 0.2684, 0.6353, 0.8882], ["O", 0.7725, 0.4503, 0.8483], ["O", 0.9875, 0.7413, 0.822], ["Ta", 0.4633, 0.7996, 0.6599], ["O", 0.2896, 0.5594, 0.8524], ["O", 0.8841, 0.9714, 0.6811], ["O", 0.4041, 0.5238, 0.7968], ["O", 0.9677, 0.9686, 0.6282], ["O", 0.09, 0.6194, 0.8687], ["O", 0.4534, 0.6608, 0.9058], ["O", 0.0037, 0.756, 0.6911], ["O", 0.6709, 0.3689, 0.6299], ["Ta", 0.3449, 0.1721, 0.719], ["O", 0.4899, 0.5086, 0.964], ["O", 0.6549, 0.5165, 0.8019], ["O", 0.3257, 0.8436, 0.6749], ["O", 0.1466, 0.9964, 0.6697], ["O", 0.0704, 0.0038, 0.9077], ["O", 0.3349, 0.563, 0.6728], ["O", 0.823, 0.8086, 0.7865], ["O", 0.5747, 0.9761, 0.7408], ["O", 0.3332, 0.1643, 0.9632], ["O", 0.0172, 0.7363, 0.7576], ["Al", 0.1645, 0.0053, 0.9421], ["O", 0.6268, 0.0091, 0.674], ["O", 0.0035, 0.4953, 0.8065], ["Al", 0.7618, 0.472, 0.9414], ["O", 0.0108, 0.503, 0.6333], ["O", 0.0038, 0.5041, 0.9672], ["O", 0.3266, 0.5562, 0.7402], ["O", 0.5758, 0.0058, 0.8574], ["O", 0.7456, 0.6949, 0.6746], ["Ta", 0.3133, 0.0054, 0.6556], ["O", 0.5912, 0.3743, 0.9227], ["O", 0.7782, 0.2585, 0.7708], ["O", 0.2491, 0.2628, 0.6937], ["O", 0.6704, 0.3263, 0.9676], ["O", 0.639, 0.8438, 0.6323], ["O", 0.6268, 0.9957, 0.7979], ["O", 0.546, 0.2114, 0.8055], ["O", 0.5811, 0.7303, 0.7607], ["O", 0.1713, 0.25, 0.8624], ["O", 0.3454, 0.6852, 0.628], ["O", 0.3313, 0.0701, 0.9143], ["Ta", 0.3148, 0.0643, 0.8105], ["O", 0.1462, 0.3501, 0.9636], ["O", 0.3475, 0.1636, 0.6288], ["Ta", 0.4322, 0.0356, 0.8814], ["O", 0.1501, 0.344, 0.8056], ["O", 0.1347, 0.9992, 0.7937], ["Ta", 0.8156, 0.0884, 0.6665], ["O", 0.8026, 0.4627, 0.6798], ["Ta", 0.943, 0.8463, 0.6623], ["Ta", 0.5728, 0.1015, 0.77], ["O", 0.087, 0.5812, 0.7039], ["Ta", 0.1231, 0.7704, 0.7243], ["O", 0.9263, 0.2773, 0.6832], ["Ta", 0.0151, 0.1094, 0.8854], ["Ta", 0.9867, 0.3578, 0.9394], ["O", 0.5028, 0.1947, 0.7415], ["O", 0.3428, 0.6751, 0.9646], ["Ta", 0.6322, 0.6787, 0.7966], ["O", 0.5074, 0.0369, 0.9648], ["O", 0.3115, 0.2814, 0.7505], ["Ta", 0.5746, 0.3638, 0.8334], ["O", 0.2959, 0.7802, 0.7358], ["O", 0.8489, 0.6741, 0.6303], ["O", 0.8106, 0.6287, 0.9621], ["O", 0.8575, 0.9957, 0.8612], ["O", 0.5018, 0.2241, 0.8631], ["O", 0.3519, 0.261, 0.8173], ["O", 0.3344, 0.8319, 0.8923], ["Ta", 0.488, 0.6633, 0.9455], ["O", 0.8492, 0.1996, 0.9641], ["Ta", 0.4704, 0.7698, 0.7345], ["Ta", 0.7028, 0.9868, 0.8344], ["O", 0.0562, 0.3259, 0.7567], ["Ta", 0.674, 0.5108, 0.6587], ["Ta", 0.2613, 0.4079, 0.7663], ["O", 0.4278, 0.1402, 0.6848], ["Ta", 0.2998, 0.4012, 0.836], ["O", 0.5035, 0.4964, 0.6312], ["O", 0.585, 0.1169, 0.909], ["O", 0.2076, 0.9811, 0.7258], ["O", 0.8392, 0.161, 0.6289], ["O", 0.0268, 0.0135, 0.9628], ["O", 0.5127, 0.4223, 0.682], ["Ta", 0.9639, 0.5776, 0.8387], ["O", 0.8693, 0.1733, 0.8207], ["O", 0.1929, 0.3332, 0.6315], ["O", 0.4939, 0.4748, 0.8496], ["O", 0.2947, 0.9729, 0.8455], ["Ta", 0.5093, 0.1862, 0.9385], ["O", 0.3718, 0.9758, 0.782], ["O", 0.1616, 0.8473, 0.6288], ["Ta", 0.9744, 0.4686, 0.6742], ["O", 0.6273, 0.7824, 0.8293], ["O", 0.5312, 0.7671, 0.6974], ["O", 0.4664, 0.9774, 0.6299]]}, "structure_after_r2scan": {"lattice_angstrom": [[9.228, 5.328, 0.0], [-9.228, 5.328, 0.0], [0.0, 0.0, 46.056]], "sites_fractional": [["Si", 0.005, 0.4984, 0.5975], ["Si", 0.1635, 0.834, 0.5947], ["Si", 0.9946, 0.9967, 0.5948], ["Si", 0.1711, 0.329, 0.5958], ["Si", 0.3383, 0.6685, 0.595], ["Si", 0.3358, 0.1666, 0.5937], ["Si", 0.4997, 0.4992, 0.5965], ["Si", 0.6676, 0.838, 0.5956], ["Si", 0.4977, 0.9982, 0.594], ["Si", 0.6667, 0.3368, 0.5949], ["Si", 0.836, 0.6658, 0.5945], ["Si", 0.8346, 0.1675, 0.593], ["C", 0.1684, 0.6672, 0.5831], ["C", 0.3323, 0.9985, 0.5807], ["C", 0.1654, 0.1621, 0.5816], ["C", 0.3341, 0.4994, 0.5822], ["C", 0.5018, 0.8344, 0.5807], ["C", 0.5001, 0.3351, 0.581], ["C", 0.6673, 0.6677, 0.5831], ["C", 0.8323, 0.9999, 0.5804], ["C", 0.6656, 0.1678, 0.5819], ["C", 0.8382, 0.4998, 0.582], ["C", 0.9983, 0.8328, 0.5809], ["C", 0.0049, 0.3342, 0.5821], ["Si", 0.1666, 0.6664, 0.541], ["Si", 0.3329, 0.9995, 0.54], ["Si", 0.166, 0.1655, 0.5405], ["Si", 0.3335, 0.4996, 0.5408], ["Si", 0.5005, 0.8335, 0.5401], ["Si", 0.4999, 0.334, 0.5403], ["Si", 0.6664, 0.6668, 0.541], ["Si", 0.8329, 0.9994, 0.54], ["Si", 0.6659, 0.1668, 0.5405], ["Si", 0.8348, 0.4999, 0.5407], ["Si", 0.9996, 0.8333, 0.5402], ["Si", 0.0016, 0.3342, 0.5407], ["C", 0.1667, 0.5, 0.5268], ["C", 0.3333, 0.8333, 0.5268], ["C", 0.1667, 1.0, 0.5268], ["C", 0.3333, 0.3333, 0.5268], ["C", 0.5, 0.6667, 0.5268], ["C", 0.5, 0.1667, 0.5268], ["C", 0.6667, 0.5, 0.5268], ["C", 0.8333, 0.8333, 0.5268], ["C", 0.6667, 1.0, 0.5268], ["C", 0.8333, 0.3333, 0.5268], ["C", 0.0, 0.6667, 0.5268], ["C", 0.0, 0.1667, 0.5268], ["Si", 0.1667, 0.5, 0.4857], ["Si", 0.3333, 0.8333, 0.4857], ["Si", 0.1667, 1.0, 0.4857], ["Si", 0.3333, 0.3333, 0.4857], ["Si", 0.5, 0.6667, 0.4857], ["Si", 0.5, 0.1667, 0.4857], ["Si", 0.6667, 0.5, 0.4857], ["Si", 0.8333, 0.8333, 0.4857], ["Si", 0.6667, 1.0, 0.4857], ["Si", 0.8333, 0.3333, 0.4857], ["Si", 0.0, 0.6667, 0.4857], ["Si", 0.0, 0.1667, 0.4857], ["C", 0.1667, 0.6667, 0.472], ["C", 0.3333, 0.0, 0.472], ["C", 0.1667, 0.1667, 0.472], ["C", 0.3333, 0.5, 0.472], ["C", 0.5, 0.8333, 0.472], ["C", 0.5, 0.3333, 0.472], ["C", 0.6667, 0.6667, 0.472], ["C", 0.8333, 0.0, 0.472], ["C", 0.6667, 0.1667, 0.472], ["C", 0.8333, 0.5, 0.472], ["C", 0.0, 0.8333, 0.472], ["C", 0.0, 0.3333, 0.472], ["Si", 0.1667, 0.6667, 0.431], ["Si", 0.3333, 0.0, 0.431], ["Si", 0.1667, 0.1667, 0.431], ["Si", 0.3333, 0.5, 0.431], ["Si", 0.5, 0.8333, 0.431], ["Si", 0.5, 0.3333, 0.431], ["Si", 0.6667, 0.6667, 0.431], ["Si", 0.8333, 0.0, 0.431], ["Si", 0.6667, 0.1667, 0.431], ["Si", 0.8333, 0.5, 0.431], ["Si", 0.0, 0.8333, 0.431], ["Si", 0.0, 0.3333, 0.431], ["C", 1.0, 0.5, 0.4175], ["C", 0.1667, 0.8333, 0.4175], ["C", 0.0, 0.0, 0.4175], ["C", 0.1667, 0.3333, 0.4175], ["C", 0.3333, 0.6667, 0.4175], ["C", 0.3333, 0.1667, 0.4175], ["C", 0.5, 0.5, 0.4175], ["C", 0.6667, 0.8333, 0.4175], ["C", 0.5, 1.0, 0.4175], ["C", 0.6667, 0.3333, 0.4175], ["C", 0.8333, 0.6667, 0.4175], ["C", 0.8333, 0.1667, 0.4175], ["Si", 1.0, 0.5, 0.3763], ["Si", 0.1667, 0.8333, 0.3763], ["Si", 0.0, 0.0, 0.3763], ["Si", 0.1667, 0.3333, 0.3763], ["Si", 0.3333, 0.6667, 0.3763], ["Si", 0.3333, 0.1667, 0.3763], ["Si", 0.5, 0.5, 0.3763], ["Si", 0.6667, 0.8333, 0.3763], ["Si", 0.5, 1.0, 0.3763], ["Si", 0.6667, 0.3333, 0.3763], ["Si", 0.8333, 0.6667, 0.3763], ["Si", 0.8333, 0.1667, 0.3763], ["C", 0.1667, 0.6667, 0.3627], ["C", 0.3333, 0.0, 0.3627], ["C", 0.1667, 0.1667, 0.3627], ["C", 0.3333, 0.5, 0.3627], ["C", 0.5, 0.8333, 0.3627], ["C", 0.5, 0.3333, 0.3627], ["C", 0.6667, 0.6667, 0.3627], ["C", 0.8333, 0.0, 0.3627], ["C", 0.6667, 0.1667, 0.3627], ["C", 0.8333, 0.5, 0.3627], ["C", 0.0, 0.8333, 0.3627], ["C", 0.0, 0.3333, 0.3627], ["H", 0.1667, 0.6667, 0.3394], ["H", 0.3333, 0.0, 0.3394], ["H", 0.1667, 0.1667, 0.3394], ["H", 0.3333, 0.5, 0.3394], ["H", 0.5, 0.8333, 0.3394], ["H", 0.5, 0.3333, 0.3394], ["H", 0.6667, 0.6667, 0.3394], ["H", 0.8333, 0.0, 0.3394], ["H", 0.6667, 0.1667, 0.3394], ["H", 0.8333, 0.5, 0.3394], ["H", 0.0, 0.8333, 0.3394], ["H", 0.0, 0.3333, 0.3394], ["Si", 0.0013, 0.4996, 0.002], ["Si", 0.1655, 0.8363, 0.9975], ["Si", 0.0036, 1.0, 0.9979], ["Si", 0.1614, 0.3335, 0.9993], ["Si", 0.3318, 0.6679, 0.0016], ["Si", 0.3315, 0.1651, 0.9996], ["Si", 0.4974, 0.4987, 0.001], ["Si", 0.667, 0.8337, 0.9998], ["Si", 0.5004, 0.005, 0.0004], ["Si", 0.6684, 0.3302, 0.0031], ["Si", 0.83, 0.6581, 0.9974], ["Si", 0.835, 0.1702, 0.0001], ["C", 0.1675, 0.6707, 0.0131], ["C", 0.3316, 0.0, 0.0136], ["C", 0.1672, 0.1685, 0.0128], ["C", 0.3312, 0.4996, 0.0136], ["C", 0.5008, 0.8358, 0.0131], ["C", 0.4989, 0.3326, 0.0133], ["C", 0.6666, 0.6659, 0.0126], ["C", 0.8346, 0.0003, 0.0116], ["C", 0.6677, 0.1647, 0.0151], ["C", 0.8335, 0.499, 0.0145], ["C", 0.9958, 0.829, 0.012], ["C", 0.9993, 0.3329, 0.0152], ["Si", 0.1669, 0.6681, 0.0545], ["Si", 0.3323, 0.9997, 0.0544], ["Si", 0.1667, 0.1669, 0.0541], ["Si", 0.3324, 0.4994, 0.0547], ["Si", 0.5003, 0.8341, 0.0545], ["Si", 0.499, 0.3329, 0.0547], ["Si", 0.6674, 0.6669, 0.0542], ["Si", 0.8338, 0.9999, 0.0538], ["Si", 0.6672, 0.1661, 0.0553], ["Si", 0.8337, 0.5003, 0.055], ["Si", 0.9989, 0.832, 0.0535], ["Si", 0.9997, 0.3328, 0.0552], ["C", 0.1667, 0.5, 0.0682], ["C", 0.3333, 0.8333, 0.0682], ["C", 0.1667, 1.0, 0.0682], ["C", 0.3333, 0.3333, 0.0682], ["C", 0.5, 0.6667, 0.0682], ["C", 0.5, 0.1667, 0.0682], ["C", 0.6667, 0.5, 0.0682], ["C", 0.8333, 0.8333, 0.0682], ["C", 0.6667, 1.0, 0.0682], ["C", 0.8333, 0.3333, 0.0682], ["C", 0.0, 0.6667, 0.0682], ["C", 0.0, 0.1667, 0.0682], ["Si", 0.1667, 0.5, 0.1093], ["Si", 0.3333, 0.8333, 0.1093], ["Si", 0.1667, 1.0, 0.1093], ["Si", 0.3333, 0.3333, 0.1093], ["Si", 0.5, 0.6667, 0.1093], ["Si", 0.5, 0.1667, 0.1093], ["Si", 0.6667, 0.5, 0.1093], ["Si", 0.8333, 0.8333, 0.1093], ["Si", 0.6667, 1.0, 0.1093], ["Si", 0.8333, 0.3333, 0.1093], ["Si", 0.0, 0.6667, 0.1093], ["Si", 0.0, 0.1667, 0.1093], ["C", 0.1667, 0.6667, 0.123], ["C", 0.3333, 0.0, 0.123], ["C", 0.1667, 0.1667, 0.123], ["C", 0.3333, 0.5, 0.123], ["C", 0.5, 0.8333, 0.123], ["C", 0.5, 0.3333, 0.123], ["C", 0.6667, 0.6667, 0.123], ["C", 0.8333, 0.0, 0.123], ["C", 0.6667, 0.1667, 0.123], ["C", 0.8333, 0.5, 0.123], ["C", 0.0, 0.8333, 0.123], ["C", 0.0, 0.3333, 0.123], ["Si", 0.1667, 0.6667, 0.164], ["Si", 0.3333, 0.0, 0.164], ["Si", 0.1667, 0.1667, 0.164], ["Si", 0.3333, 0.5, 0.164], ["Si", 0.5, 0.8333, 0.164], ["Si", 0.5, 0.3333, 0.164], ["Si", 0.6667, 0.6667, 0.164], ["Si", 0.8333, 0.0, 0.164], ["Si", 0.6667, 0.1667, 0.164], ["Si", 0.8333, 0.5, 0.164], ["Si", 0.0, 0.8333, 0.164], ["Si", 0.0, 0.3333, 0.164], ["C", 1.0, 0.5, 0.1776], ["C", 0.1667, 0.8333, 0.1776], ["C", 0.0, 0.0, 0.1776], ["C", 0.1667, 0.3333, 0.1776], ["C", 0.3333, 0.6667, 0.1776], ["C", 0.3333, 0.1667, 0.1776], ["C", 0.5, 0.5, 0.1776], ["C", 0.6667, 0.8333, 0.1776], ["C", 0.5, 1.0, 0.1776], ["C", 0.6667, 0.3333, 0.1776], ["C", 0.8333, 0.6667, 0.1776], ["C", 0.8333, 0.1667, 0.1776], ["Si", 1.0, 0.5, 0.2187], ["Si", 0.1667, 0.8333, 0.2187], ["Si", 0.0, 0.0, 0.2187], ["Si", 0.1667, 0.3333, 0.2187], ["Si", 0.3333, 0.6667, 0.2187], ["Si", 0.3333, 0.1667, 0.2187], ["Si", 0.5, 0.5, 0.2187], ["Si", 0.6667, 0.8333, 0.2187], ["Si", 0.5, 1.0, 0.2187], ["Si", 0.6667, 0.3333, 0.2187], ["Si", 0.8333, 0.6667, 0.2187], ["Si", 0.8333, 0.1667, 0.2187], ["C", 0.1667, 0.6667, 0.2324], ["C", 0.3333, 0.0, 0.2324], ["C", 0.1667, 0.1667, 0.2324], ["C", 0.3333, 0.5, 0.2324], ["C", 0.5, 0.8333, 0.2324], ["C", 0.5, 0.3333, 0.2324], ["C", 0.6667, 0.6667, 0.2324], ["C", 0.8333, 0.0, 0.2324], ["C", 0.6667, 0.1667, 0.2324], ["C", 0.8333, 0.5, 0.2324], ["C", 0.0, 0.8333, 0.2324], ["C", 0.0, 0.3333, 0.2324], ["H", 0.1667, 0.6667, 0.2556], ["H", 0.3333, 0.0, 0.2556], ["H", 0.1667, 0.1667, 0.2556], ["H", 0.3333, 0.5, 0.2556], ["H", 0.5, 0.8333, 0.2556], ["H", 0.5, 0.3333, 0.2556], ["H", 0.6667, 0.6667, 0.2556], ["H", 0.8333, 0.0, 0.2556], ["H", 0.6667, 0.1667, 0.2556], ["H", 0.8333, 0.5, 0.2556], ["H", 0.0, 0.8333, 0.2556], ["H", 0.0, 0.3333, 0.2556], ["O", 0.9639, 0.1983, 0.9095], ["O", 0.1704, 0.8551, 0.9624], ["O", 0.1588, 0.4871, 0.9154], ["O", 0.8658, 0.4064, 0.9218], ["Ta", 0.322, 0.3836, 0.6642], ["Al", 0.9859, 0.7952, 0.7865], ["O", 0.6484, 0.8161, 0.9629], ["Ta", 0.9389, 0.2549, 0.79], ["Ta", 0.2643, 0.6136, 0.8873], ["O", 0.7671, 0.4231, 0.8473], ["O", 0.9874, 0.7044, 0.8185], ["Ta", 0.4873, 0.8248, 0.6586], ["O", 0.2965, 0.5328, 0.8528], ["O", 0.8975, 0.943, 0.6822], ["O", 0.3976, 0.4891, 0.7962], ["O", 0.9642, 0.9786, 0.6304], ["O", 0.0859, 0.5834, 0.8659], ["O", 0.4525, 0.6516, 0.9055], ["O", 0.0365, 0.7385, 0.6872], ["O", 0.6643, 0.3577, 0.6297], ["Ta", 0.343, 0.1397, 0.7189], ["O", 0.4878, 0.5054, 0.9643], ["O", 0.6504, 0.4839, 0.8001], ["O", 0.3406, 0.8499, 0.675], ["O", 0.1584, 0.9939, 0.6723], ["O", 0.0691, 0.9906, 0.9086], ["O", 0.2253, 0.4769, 0.6756], ["O", 0.8173, 0.78, 0.7863], ["O", 0.5654, 0.9229, 0.7409], ["O", 0.3333, 0.157, 0.9629], ["O", 0.0094, 0.7085, 0.7559], ["Al", 0.1635, 0.9961, 0.9429], ["O", 0.6565, 0.9965, 0.6756], ["O", 0.9834, 0.4365, 0.8062], ["Al", 0.7602, 0.4626, 0.9415], ["O", 0.0196, 0.493, 0.6335], ["O", 0.0034, 0.4955, 0.9671], ["O", 0.3172, 0.5142, 0.7396], ["O", 0.5635, 0.9595, 0.8591], ["O", 0.7793, 0.6759, 0.679], ["Ta", 0.3223, 0.0092, 0.6554], ["O", 0.5906, 0.3607, 0.9223], ["O", 0.7665, 0.204, 0.7706], ["O", 0.2633, 0.246, 0.6938], ["O", 0.6664, 0.3186, 0.9677], ["O", 0.6647, 0.8602, 0.6317], ["O", 0.609, 0.9517, 0.7994], ["O", 0.5364, 0.1743, 0.8039], ["O", 0.5751, 0.6826, 0.7567], ["O", 0.1646, 0.2266, 0.8626], ["O", 0.3672, 0.6829, 0.6303], ["O", 0.3302, 0.0541, 0.9139], ["Ta", 0.3082, 0.03, 0.8099], ["O", 0.1433, 0.3422, 0.9644], ["O", 0.3474, 0.1624, 0.6292], ["Ta", 0.4285, 0.0087, 0.882], ["O", 0.1468, 0.3098, 0.8054], ["O", 0.1274, 0.9692, 0.7935], ["Ta", 0.8373, 0.054, 0.6605], ["O", 0.8202, 0.434, 0.6768], ["Ta", 0.963, 0.828, 0.6618], ["Ta", 0.5605, 0.0525, 0.7691], ["O", 0.0575, 0.5337, 0.7099], ["Ta", 0.1199, 0.7317, 0.7237], ["O", 0.9403, 0.2387, 0.6802], ["Ta", 0.0072, 0.0882, 0.886], ["Ta", 0.985, 0.3455, 0.94], ["O", 0.4981, 0.1514, 0.7414], ["O", 0.3447, 0.67, 0.9649], ["Ta", 0.6258, 0.6428, 0.7942], ["O", 0.5075, 0.0306, 0.9654], ["O", 0.3136, 0.2428, 0.7518], ["Ta", 0.5698, 0.3288, 0.832], ["O", 0.2929, 0.74, 0.7352], ["O", 0.8445, 0.6661, 0.6305], ["O", 0.8083, 0.6199, 0.9624], ["O", 0.841, 0.9648, 0.8645], ["O", 0.5064, 0.1948, 0.8624], ["O", 0.3465, 0.2264, 0.8179], ["O", 0.3173, 0.8062, 0.8935], ["Ta", 0.489, 0.6599, 0.9453], ["O", 0.8465, 0.1918, 0.9648], ["Ta", 0.4601, 0.7214, 0.7309], ["Ta", 0.6889, 0.9386, 0.8352], ["O", 0.0501, 0.2687, 0.7564], ["Ta", 0.6887, 0.4934, 0.6609], ["Ta", 0.2548, 0.3659, 0.766], ["O", 0.4437, 0.1367, 0.6844], ["Ta", 0.2967, 0.3718, 0.836], ["O", 0.4986, 0.4951, 0.6326], ["O", 0.5806, 0.0949, 0.9095], ["O", 0.2129, 0.9491, 0.726], ["O", 0.8385, 0.1639, 0.628], ["O", 0.0278, 0.008, 0.9634], ["O", 0.5197, 0.4287, 0.682], ["Ta", 0.958, 0.5406, 0.8361], ["O", 0.8632, 0.1133, 0.8183], ["O", 0.1932, 0.3153, 0.6308], ["O", 0.4906, 0.4382, 0.8492], ["O", 0.2905, 0.9475, 0.8457], ["Ta", 0.5079, 0.1734, 0.9384], ["O", 0.3618, 0.9317, 0.7825], ["O", 0.1521, 0.8473, 0.6302], ["Ta", 0.0014, 0.4359, 0.6743], ["O", 0.6193, 0.7376, 0.8288], ["O", 0.4969, 0.7146, 0.691], ["O", 0.4756, 0.9814, 0.6299]]}, "definitions": "The barrier for holes is the channel's valence edge less the insulator's, and that for electrons is the insulator's conduction edge less the channel's. By our own rule, the glass's valence edge passes over one filled level for every 20 anions, which in oxides usually puts it 0.2 to 0.7 eV under the highest, and with nitrogen can put it further. Its conduction edge passes over up to as many empty levels that are spread over fewer than ten atoms.", "notes_on_the_results": {"known_limit": "Against 12 measured cases on GaN and SiC, ten of this method's conduction edges were within about 0.8 eV, as often high as low. MgO's was about 3 eV too low, and that of an oxide of Al and Ti 1.5 eV too high. So a change in the barrier for electrons between insulators was no better than predicting none. "}, "run_times": ["r²SCAN and HSE06 on the channel's crystal (8 atoms): 8 s on 16 vCPUs (Intel Xeon).", "melt, quench and vibrations of the glass with PET-MAD, 6 runs (102 atoms): 797 to 1,451 s each on 4 vCPUs (AMD EPYC, Intel Xeon).", "r²SCAN relaxation of the glass in the DFT code, 6 runs (102 atoms): 92 to 294 s each on 16 vCPUs (AMD EPYC).", "levels of the glass in the DFT code, once with HSE06 and twice with dielectric-dependent PBE0, 6 runs (102 atoms): 207 to 438 s each on 16 vCPUs (AMD EPYC, Intel Xeon).", "melt and quench of the insulator on the channel with PET-MAD, 10 runs (275 atoms): 552 to 1,570 s each on 16 vCPUs (AMD EPYC, Intel Xeon).", "r²SCAN relaxation of the stack in the DFT code, 10 runs (371 atoms): 209 to 370 s each on 16 vCPUs (AMD EPYC, Intel Xeon)."]}